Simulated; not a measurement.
{"formula": "LiNiGa", "space_group": "P6_3/mmc", "property": "relaxed structure and formation energy", "method": {"name": "r²SCAN", "program": "dft", "known_error": "On alloys and other crystals with few anions or none in our tests, it missed measured formation enthalpies by 0.05 eV per atom and volumes by 1.5% on average. Its competing phases and elements may have used any of our builds. Put on one zero, their energies agreed within 0.13 meV per atom in nine of ten, but about one magnetic run in fifty ended in another state."}, "notes": ["A learned potential took the relaxation's first steps, and DFT finished it. No distortion of lower symmetry was looked for, except any that an order of spins or orbitals brings, so the crystal may be unstable against one.", "The hull is built from a list of measured and predicted phases of these elements, in the same method. Most of those were relaxed by a learned potential and then loosely by DFT, which in a few left the potential's cell as it was.", "In our tests the cohesive energies of 22 transition metals missed by 0.4 eV per atom on average, and a compound carries its elements' errors in proportion.", "The states at the Fermi level are averaged over about 0.1 eV.", "The formation energy is relative to bcc Li, ferromagnetic fcc Ni and α-Ga."], "structure": {"cell": {"a": 4.195, "c": 4.913}, "sites": [["Li", "2a", 0, 0, 0], ["Ni", "2c", "1/3", "2/3", 0.25], ["Ga", "2d", "1/3", "2/3", 0.75]], "relaxed_in": "r²SCAN", "before_relaxation": {"source": "a calculated one from the Alexandria database", "space_group": "P6_3/mmc", "cell": {"a": 4.221, "c": 5.036}, "sites": [["Li", "2a", 0, 0, 0], ["Ni", "2c", "1/3", "2/3", 0.25], ["Ga", "2d", "1/3", "2/3", 0.75]]}}, "values": {"formation_energy_eV_per_atom": -0.308, "energy_above_hull_meV_per_atom": 44, "cohesive_energy_eV_per_atom": 3.33, "band_gap_eV": 0.0, "states_at_fermi_level_per_eV_per_atom": 0.49, "unenhanced_sommerfeld_coefficient_mJ_per_K2_per_mol_of_atoms": 1.16, "density_g_per_cm3": 6.0, "volume_Å3_per_atom": 12.48, "magnetic_order": "none", "dimensions_of_bonding": 3, "is_polar": false, "nearest_neighbours_Å": {"Ni–Ga": 2.42, "Li–Li": 2.46}, "neighbours": {"Li": "2 Li at 2.46 Å (180° apart), 6 Ni at 2.72 Å and 6 Ga at 2.72 Å", "Ni": "5 Ga (3 at 2.42 and 2 at 2.46 Å) and 6 Li at 2.72 Å", "Ga": "5 Ni (3 at 2.42 and 2 at 2.46 Å) and 6 Li at 2.72 Å"}, "shortest_distances_of_other_pairs_Å": {"Ni–Ni": 3.45, "Ga–Ga": 3.45}, "lowest_mixture_of_other_formulas": [{"formula": "LiNi2Ga2", "space_group": "P4/mbm", "share_of_atoms": 0.417, "formation_energy_eV_per_atom": -0.403, "structure_is_from": "OQMD"}, {"formula": "LiNi2Ga", "space_group": "Fm-3m", "share_of_atoms": 0.333, "formation_energy_eV_per_atom": -0.309, "structure_is_from": "the Materials Project"}, {"formula": "Li2Ga", "space_group": "Cmcm", "share_of_atoms": 0.25, "formation_energy_eV_per_atom": -0.323, "structure_is_from": "the Materials Project"}], "energy_above_that_mixture_meV_per_atom": 44}, "notes_on_the_results": {"notes": ["Another structure of this formula, one built by analogy with a form of LiMgNi₂Ga₂, in space group P-3m1, lies 38 meV per atom below the crystal. That structure has a formation energy of −0.345 eV per atom and 12.0 Å³ per atom, and is listed with 6 atoms in its primitive cell. On its own mesh of k-points, that structure's gap is zero in r²SCAN.", "The relaxed crystal is itself among the listed phases, one from Alexandria.", "No lower state came from starting with parallel or opposed spins."]}, "run_times": {"relaxation_and_ground_state": ["The learned potential PET-OMat, first guess at the structure, which DFT may not use (6 atoms): 9 s on 4 vCPUs (Intel Xeon).", "r²SCAN single point, 11 runs: from 3 s (6 atoms, 700 k-points, light settings) to 11 s (6 atoms, 1,440 k-points) on 4 vCPUs, summing to 82 s.", "r²SCAN single point, 3 runs (12 atoms, spin-polarised, light settings): from 9 s (350 k-points) to 17 s (432 k-points) on 16 vCPUs (Intel Xeon), summing to 36 s.", "r²SCAN relaxation, 2 runs (6 atoms, 6 steps): 7 s (648 k-points) and 23 s (1,440 k-points) on 4 vCPUs.", "r²SCAN single point with band energies (6 atoms, 800 k-points, bands at 248 k-points): 8 s on 4 vCPUs (Intel Xeon Platinum 8488C).", "Together these used 18 vCPU-minutes."]}}